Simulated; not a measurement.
{"molecule": "Ru(chd)", "what": "The cross section and rate for the ionisation of (1,3-cyclohexadiene)ruthenium by electrons, with its polarisability, in the gas", "formula": "C6H8Ru", "ligands": {"chd": "1,3-cyclohexadiene"}, "about": "Each species is calculated as one molecule in vacuum, in its lowest form found. Molecules are chosen to fill series, and some have never been made.", "series": ["The ions of M(chd), in the gas", "The ions of RuL (L neutral), in the gas", "The ions of Ru(chd)(CO)ₙ, in the gas"], "method": {"structure": "The lowest form found of the neutral, a singlet, from starts that the learned potential OrbMol-v2 proposed. It was relaxed in ωB97X-D3(BJ), in PySCF.", "cross_section": "The binary-encounter-Bethe (BEB) model of Kim and Rudd (Phys. Rev. A 50, 3954), a formula with no fitted constant, on the binding and kinetic energies of Hartree–Fock orbitals from PySCF 2.15.1. Those are in def2-TZVP. The level with the largest share (72%) of the orbital that ωB97X-D3(BJ)'s ion lacks is moved to ωB97M-V's vertical ionisation energy, as is any that lies above that, and the others keep Hartree–Fock's energies, which are often too deep. The rates depend strongly on those levels, so they're rougher than the peak. It's the total over all the ions that a collision gives, but leaves out excitation followed by autoionisation. Orbitals of like energies are listed together. Atoms beyond Ne have that basis uncontracted, and SBKJC core potentials, after Huo and Kim (Chem. Phys. Lett. 319, 576). Ionisation from those cores is left out.", "on_G₀W₀'s_levels": "The same sum, on ωB97X-D3(BJ)'s orbitals in that basis, with their binding energies from PySCF's G₀W₀ (density-fitted, by analytic continuation), and with no level moved. Each estimates a band of the photoelectron spectrum, without spin–orbit coupling, though beyond about 20 eV a real band often breaks up into satellites. Levels that DFT puts deeper than 40 eV only keep DFT's energies, and are marked so. A level's make-up is Löwdin's, in the free atoms' orbitals.", "dipole_and_polarisability": "ωB97M-V without its VV10 term, in PySCF, with all electrons in x2c-TZVPPall and diffuse functions. The polarisability is the electronic part alone, from the dipole in small static fields."}, "checks_against_measurements": ["On 1 measured peak cross section of a transition metal's compound, BEB on Hartree–Fock's levels is off by 0.30 Å² (2.0%), but that is too few to judge. BEB on G₀W₀'s levels is off by 9.7%.", "The rates, and the cross sections away from the peak, aren't checked.", "On 23 measured first photoelectron bands of transition metals' compounds (mostly closed shells), G₀W₀ is off by a mean of 0.25 eV (2.6%) and at most 0.7 eV, which passes the limit of 5% that was set beforehand. Their deeper levels aren't checked.", "On 16 measured polarisabilities (of hydrides, halides, three metallocenes and OsO4), ωB97M-V is off by a mean of 0.31 Å³ (3.6%), which passes the limit of 6% that was set beforehand, as do its trends. It had no case like this one, so this counts as unchecked."], "vertical_ionisation_energy_eV": {"ωB97M-V": 6.23, "PBE0-D3(BJ)": 6.15, "r²SCAN-D4": 6.15, "B2GP-PLYP-D3(BJ)": 6.33, "CCSD(T)": 6.37}, "Hartree–Fock_orbitals_[binding_eV,kinetic_eV,electrons]": [[8.3, 47.7, 2], [8.5, 59.6, 2, "moved to the ionisation energy"], [8.8, 59.2, 2], [9.0, 39.6, 2], [9.4, 63.7, 2], [11.1, 35.1, 2], [12.4, 35.1, 4], [13.0, 28.7, 2], [14.5, 33.3, 4], [15.3, 31.8, 2], [16.2, 24.5, 2], [17.7, 34.2, 2], [18.3, 26.3, 2], [21.6, 36.7, 2], [22.0, 36.7, 2], [26.3, 39.5, 2], [27.0, 38.3, 2], [29.9, 37.9, 2], [58.0, 59.3, 6], [85.3, 36.9, 2], [304.9, 435.9, 12]], "BEB_cross_section_Å²": {"8 eV": 0.456, "10 eV": 1.56, "12 eV": 3.11, "15 eV": 5.82, "20 eV": 10.4, "30 eV": 16.7, "50 eV": 21.6, "70 eV": 22.4, "100 eV": 21.6, "200 eV": 17.1, "500 eV": 10.0, "1000 eV": 6.06}, "its_peak": {"eV": 70, "Å²": 22.4}, "BEB_rate_coefficient_for_Maxwellian_electrons_m³_per_s": {"kT = 2 eV": {"value": 1.9e-15, "with_the_methods'_highest_and_lowest_ionisation_energies": [1.8e-15, 2e-15]}, "kT = 3 eV": {"value": 9.7e-15, "with_the_methods'_highest_and_lowest_ionisation_energies": [9.4e-15, 9.8e-15]}, "kT = 5 eV": {"value": 4.4e-14, "with_the_methods'_highest_and_lowest_ionisation_energies": [4.4e-14, 4.5e-14]}, "kT = 10 eV": {"value": 1.8e-13, "with_the_methods'_highest_and_lowest_ionisation_energies": [1.8e-13, 1.8e-13]}}, "on_G₀W₀'s_levels": {"G₀W₀_levels_[binding_eV,kinetic_eV,electrons,make-up]": [[6.3, 62.1, 2, "91% Ru 4d"], [7.0, 60.7, 4, "87% Ru 4d"], [8.2, 47.1, 2, "47% Ru 4d, 45% C 2p"], [8.9, 41.3, 2, "61% C 2p, 22% Ru 4d"], [10.4, 35.3, 2, "79% C 2p"], [11.5, 35.3, 4, "75% C 2p"], [12.3, 30.1, 2, "59% C 2p, 33% H 1s"], [13.4, 34.0, 4, "75% C 2p"], [14.0, 32.4, 2, "76% C 2p"], [15.0, 24.7, 2, "70% C 2p, 24% H 1s"], [16.0, 35.4, 2, "38% H 1s, 34% C 2p"], [16.6, 26.1, 2, "61% C 2p, 26% H 1s"], [19.0, 37.6, 2, "43% C 2p, 34% C 2s"], [19.5, 37.6, 2, "39% C 2p, 35% C 2s"], [22.6, 40.5, 2, "58% C 2s, 23% C 2p"], [23.3, 39.4, 2, "57% C 2s, 23% C 2p"], [25.5, 38.5, 2, "66% C 2s"], [50.7, 59.9, 4, "98% Ru 4p", "DFT's"], [51.5, 59.2, 2, "97% Ru 4p", "DFT's"], [74.3, 37.2, 2, "96% Ru 4s", "DFT's"], [279.1, 435.5, 12, "99% C 1s", "DFT's"]], "BEB_cross_section_Å²": {"8 eV": 0.787, "10 eV": 2.5, "12 eV": 4.45, "15 eV": 7.84, "20 eV": 13.2, "30 eV": 20.2, "50 eV": 25.2, "70 eV": 25.9, "100 eV": 24.8, "200 eV": 19.4, "500 eV": 11.2, "1000 eV": 6.79}, "its_peak": {"eV": 67, "Å²": 25.9}, "BEB_rate_coefficient_for_Maxwellian_electrons_m³_per_s": {"kT = 2 eV": 2.8e-15, "kT = 3 eV": 1.4e-14, "kT = 5 eV": 5.8e-14, "kT = 10 eV": 2.3e-13}, "agreement": "Its first level, at 6.27 eV, is 1% above ωB97M-V's vertical ionisation energy. Its peak is 16% above that on Hartree–Fock's levels, and its rate at kT = 3 eV is 40% above theirs."}, "in_ωB97M-V": {"dipole_moment_D": 2.26, "mean_polarisability_Å³": 14.8}, "atoms_in_ωB97X-D3(BJ)_Å": "Ru 0.000 0.000 0.000; C 2.259 0.755 -1.762; C 1.433 2.047 -1.592; C 0.561 1.953 -0.345; C 1.116 1.453 0.892; C 1.884 0.251 0.734; C 1.950 -0.220 -0.631; H 3.342 0.973 -1.792; H 2.018 0.268 -2.722; H 2.088 2.936 -1.533; H 0.781 2.204 -2.467; H -0.182 2.758 -0.243; H 0.887 1.860 1.882; H 2.268 -0.301 1.598; H 2.367 -1.228 -0.767", "run_times": ["ωB97X-D3(BJ) relaxations of a neutral species, with its vibrations, and its single points in four functionals and with spin–orbit coupling, and its ions at that structure, its Hartree–Fock orbitals and its dipole in small fields, in PySCF (15 atoms): 865 s on 8 vCPUs (AMD EPYC).", "ωB97X-D3(BJ) single points of a neutral and its cation, with the neutral's Hartree–Fock orbitals and G0W0 levels, in PySCF (15 atoms): 88 s on 8 vCPUs (Intel Xeon)."]}